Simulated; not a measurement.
{"formula": "Sc2Au3Zn", "space_group": "P-3m1", "property": "relaxed structure and formation energy", "method": {"name": "r²SCAN", "program": "our DFT code", "known_error": "On alloys and other crystals with few anions or none in our tests, it missed measured formation enthalpies by 0.05 eV per atom and volumes by 1.5% on average. Its competing phases and elements may have used any of our builds. Put on one zero, their energies agreed within 0.13 meV per atom in nine of ten, but about one magnetic run in fifty ended in another state."}, "notes": ["A learned potential took the relaxation's first steps, and DFT finished it. No distortion of lower symmetry was looked for, except any that an order of spins or orbitals brings, so the crystal may be unstable against one.", "The values with spin–orbit coupling rest on a further run, with no atom moved. All the others leave it out. In our tests on six compounds, our DFT code and VASP differed by 0.01 eV per atom on average in the coupling's effect on the formation energy.", "The hull is built from a list of measured and predicted phases of these elements, in the same method. Most of those were relaxed by a learned potential and then loosely by DFT, which in a few left the potential's cell as it was.", "In our tests the cohesive energies of 22 transition metals missed by 0.4 eV per atom on average, and a compound carries its elements' errors in proportion.", "The states at the Fermi level are averaged over about 0.1 eV.", "A label such as Sc1 counts that element's sites, in the structure's order.", "The formation energy is relative to hcp Sc (ferromagnetic in r²SCAN, unlike the real metal; the moments lower that metal by about 40 meV per Sc atom), fcc Au and hcp Zn.", "Our list of phases has no other structure of this formula, so none was compared."], "values": {"formation_energy_eV_per_atom": -0.708, "energy_above_hull_meV_per_atom": 64, "cohesive_energy_eV_per_atom": 4.01, "band_gap_eV": 0.0, "states_at_fermi_level_per_eV_per_atom": 0.48, "unenhanced_sommerfeld_coefficient_mJ_per_K2_per_mol_of_atoms": 1.14, "density_g_per_cm3": 11.4, "volume_Å3_per_atom": 18.12, "magnetic_order": "none", "formation_energy_with_spin_orbit_eV_per_atom": -0.729, "band_gap_with_spin_orbit_eV": 0.0, "states_at_fermi_level_with_spin_orbit_per_eV_per_atom": 0.46, "dimensions_of_bonding": 3, "is_polar": false, "nearest_neighbours_Å": {"Au–Zn": 2.77, "Sc–Au": 2.8}, "neighbours": {"Sc1": "8 Au (6 at 2.83 and 2 at 2.85 Å) and 6 Sc at 3.41 Å", "Sc2": "8 Au (6 at 2.83 and 2 at 2.87 Å) and 6 Zn at 3.32 Å", "Sc3": "8 Au at 2.80 to 2.98 Å, 3 Zn at 3.20 Å and 3 Sc at 3.41 Å", "Au1": "5 Sc (3 at 2.81, 1 at 2.85 and 1 at 2.87 Å), 3 Zn at 2.86 Å and 6 Au at 3.38 Å", "Au2": "4 Zn (1 at 2.77 and 3 at 2.91 Å), 4 Sc (1 at 2.80 and 3 at 2.83 Å) and 3 Au at 3.18 Å", "Au3": "7 Sc (3 at 2.83, 1 at 2.92 and 3 at 2.98 Å), 1 Zn at 2.97 Å and 6 Au (3 at 3.17 and 3 at 3.38 Å)", "Zn": "8 Au at 2.77 to 2.97 Å and 6 Sc (3 at 3.20 and 3 at 3.32 Å)"}, "lowest_mixture_of_other_formulas": [{"formula": "ScAu2", "space_group": "I4/mmm", "share_of_atoms": 0.5, "formation_energy_eV_per_atom": -0.874, "structure_is_from": "the Materials Project"}, {"formula": "ScAuZn", "space_group": "P-62m", "share_of_atoms": 0.5, "formation_energy_eV_per_atom": -0.669, "structure_is_from": "OQMD"}], "energy_above_that_mixture_meV_per_atom": 64}, "structure": {"cell": {"a": 4.682, "c": 11.453}, "sites": [["Sc", "1a", 0, 0, 0], ["Sc", "1b", 0, 0, 0.5], ["Sc", "2d", "1/3", "2/3", 0.1821], ["Au", "2c", 0, 0, 0.2491], ["Au", "2d", "1/3", "2/3", 0.4265], ["Au", "2d", "1/3", "2/3", 0.9275], ["Zn", "2d", "1/3", "2/3", 0.6685]], "relaxed_in": "r²SCAN", "before_relaxation": {"source": "a calculated one from the Alexandria database", "space_group": "P-3m1", "cell": {"a": 4.718, "c": 11.564}, "sites": [["Sc", "1a", 0, 0, 0], ["Sc", "1b", 0, 0, 0.5], ["Sc", "2d", "1/3", "2/3", 0.1807], ["Au", "2c", 0, 0, 0.2492], ["Au", "2d", "1/3", "2/3", 0.4238], ["Au", "2d", "1/3", "2/3", 0.9262], ["Zn", "2d", "1/3", "2/3", 0.6683]]}}, "notes_on_the_results": {"notes": ["No lower state came from starting with parallel or opposed spins."]}, "run_times": {"relaxation_and_ground_state": ["The learned potential PET-MAD, first guess at the structure, which DFT may not use (12 atoms): 10 s on 4 vCPUs (AMD EPYC).", "Our DFT code, r²SCAN single point, 9 runs (12 atoms): from 5 s (144 k-points, light settings) to 13 s (540 k-points) on 4 vCPUs (AMD EPYC), summing to 75 s.", "Our DFT code, r²SCAN single point, 2 runs (24 atoms, 72 k-points, spin-polarised, light settings): 12 to 27 s each on 16 vCPUs.", "Our DFT code, r²SCAN relaxation (12 atoms, 243 k-points, 4 steps): 12 s on 16 vCPUs (AMD EPYC).", "Our DFT code, r²SCAN single point with band energies (12 atoms, 243 k-points, bands at 139 k-points): 11 s on 16 vCPUs (Intel Xeon).", "Our DFT code, r²SCAN single point with density of states (12 atoms, 72 k-points, 576-point k-mesh for the density of states): 12 s on 4 vCPUs (AMD EPYC).", "Our DFT code, r²SCAN+SOC single point with density of states (12 atoms, 72 k-points, 576-point k-mesh for the density of states): 19 s on 16 vCPUs (Intel Xeon).", "Together these used 28 vCPU-minutes."]}}